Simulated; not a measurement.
{"material": "ScIn₃ on O-terminated diamond(111)", "family": "contacts to diamond", "design": {"semiconductor": "diamond", "face": "(111)", "contact": "ScIn3", "termination": "O"}, "name": "ScIn₃ on O-terminated diamond(111)", "semiconductor": "diamond", "semiconductor_face": "(111)", "contact": "ScIn3", "contact_structure": "relaxed from COD 1539387", "contact_space_group": "Pm-3m", "spin": "none, so any magnetic order is left out", "terminating_element": "O", "segregated_element": null, "method": "Periodic cells of alternating semiconductor and contact, each with two interfaces and its own orientation of the contact, which takes the strain. The learned potential PET-MAD chose each cell's endings and arrangement. Our DFT code then relaxed all but the semiconductor's middle in r²SCAN (PAW, 480 eV). A barrier joins r²SCAN's Fermi level to the bulk's HSE06 band edges through the electrostatic potential in that middle, with spin–orbit coupling in the valence edge. It and the interface energy are means of the cell's two interfaces. The interface energy is against the bulk semiconductor and the strained contact, whose strain energy is the learned potential's, at the chemical potentials given, which are in the middle of any range that is left free, and against the pure element for any added atoms. That with no reservoir has each cell at the potentials that favour it least, of those that the two crystals allow. A relaxation has settled once its forces are under 0.12 eV/Å and the next step promises under 0.03 eV, or once they are under 0.35 eV/Å and two steps have gained under 0.03 eV.", "check_against_measurements": {"summary": "This method failed its comparison with measurements on such contacts. Against published hole barriers of 38 contacts on bare or terminated diamond, it was 0.62 eV off (root mean square), and 0.31 eV too high on average. The difference between two contacts or terminations was 0.66 eV off, which ties with the 0.67 eV of predicting none. Compounds and interface energies are unchecked. That comparison came before terminated faces were made to keep their order, and a rerun of most of those cases was no better. The calculated gap is 5.30 eV, against a measured 5.47 (as quoted by Baumann and Nemanich, Journal of Applied Physics 83, 2072, 1998). So these values are this method's, and aren't known to be a real contact's.", "properties": {}}, "notes": ["with one cell, the barrier is that of the arrangement found, and another search could give a different one", "the interface energy includes the added atoms' binding, against their own gas or crystal, so it can be negative", "every interface is clean and at 0 K; the search lets the outer 3 to 4 Å of each crystal mix, which for a reactive metal can take up most or all of the contact, as that may be only 11 Å thick", "the search is short and can miss the lowest arrangement, and the barriers have no image lowering or band bending", "the k-mesh is shifted to leave out the zone's centre, so states at a band's very edge aren't sampled; a negative barrier means that the Fermi level lies in the band, and its size is rough", "VASP supplied the band edges' small steps from the k-mesh to the true extrema, and the spin–orbit shift", "each face has one terminating atom for each of its outer atoms, and the search favoured arrangements that keep that layer on it under the contact"], "electron_barrier_eV": 4.29, "hole_barrier_eV": 1.01, "hse06_band_gap_eV": 5.3, "interface_energy_J_per_m2": -4.87, "interface_energy_with_no_reservoir_J_per_m2": -4.63, "values_are": "means over the cells", "cells_without_a_result": 0, "barrier_standard_error_eV": 0.52, "barrier_standard_error_is": "from the 0.52 eV by which such a contact's cells usually scatter", "chemical_potentials_against_the_elements_eV": {"C": 0.0, "Sc": -0.81, "In": -0.27}, "cells": [{"contact_face": "(100)", "contact_strains_percent": [-2.8, -6.5], "area_angstrom2": 54.9, "formula": "C220In30O20Sc12", "electron_barrier_eV": 4.29, "hole_barrier_eV": 1.01, "interface_energy_J_per_m2": -4.87, "k_mesh": [6, 2, 1], "largest_force_eV_per_angstrom": 0.267, "relaxation_settled": true, "thickest_mixed_layer_angstrom": 0.0, "contact_atoms": 42, "contact_atoms_over_3.6_angstrom_from_the_semiconductors": 30, "structure_from_the_learned_potential": {"lattice_angstrom": [[0.0, 4.361, 0.0], [-12.589, 0.0, 0.0], [3.775, 1.369, 41.081]], "species": ["In", "In", "In", "In", "In", "In", "In", "In", "In", "Sc", "Sc", "Sc", "O", "O", "O", "O", "O", "O", "O", "O", "O", "O", "C", "C", "C", "C", "C", "C", "C", "C", "C", "C", "C", "C", "C", "C", "C", "C", "C", "C", "C", "C", "C", "C", "C", "C", "C", "C", "C", "C", "C", "C", "C", "C", "C", "C", "C", "C", "C", "C", "C", "C", "C", "C", "C", "C", "C", "C", "C", "C", "C", "C", "C", "C", "C", "C", "C", "C", "C", "C", "C", "C", "C", "C", "C", "C", "C", "C", "C", "C", "C", "C", "C", "C", "C", "C", "C", "C", "C", "C", "C", "C", "C", "C", "C", "C", "C", "C", "C", "C", "C", "C", "C", "C", "C", "C", "C", "C", "C", "C", "C", "C", "C", "C", "C", "C", "C", "C", "C", "C", "C", "C", "C", "C", "C", "C", "C", "C", "C", "C", "C", "C", "C", "C", "C", "C", "C", "C", "C", "C", "C", "C", "C", "C", "C", "C", "C", "C", "C", "C", "C", "C", "C", "C", "C", "C", "C", "C", "C", "C", "C", "C", "C", "C", "C", "C", "C", "C", "C", "C", "C", "C", "C", "C", "C", "C", "C", "C", "C", "C", "C", "C", "C", "C", "C", "C", "C", "C", "C", "C", "C", "C", "C", "C", "C", "C", "C", "C", "C", "C", "C", "C", "C", "C", "C", "C", "C", "C", "C", "C", "C", "C", "C", "C", "C", "C", "C", "C", "C", "C", "C", "C", "C", "C", "C", "C", "C", "C", "C", "C", "C", "C", "O", "O", "O", "O", "O", "O", "O", "O", "O", "O", "Sc", "Sc", "Sc", "In", "In", "In", "In", "In", "In", "In", "In", "In", "Sc", "Sc", "Sc", "In", "In", "In", "In", "In", "In", "In", "In", "In", "Sc", "Sc", "Sc", "In", "In", "In"], "cartesian_positions_angstrom": [[-2.959, 3.286, -15.814], [-5.044, 1.082, -15.866], [-7.129, 3.288, -15.814], [-9.252, 1.12, -15.728], [-0.836, 1.121, -15.73], [-11.338, 3.275, -15.686], [-3.042, 1.112, -13.628], [-7.045, 1.118, -13.627], [-11.338, 0.984, -13.423], [-5.04, 3.129, -13.156], [-1.048, 3.405, -13.117], [-9.037, 3.404, -13.116], [-7.609, 4.278, -11.963], [-2.464, 4.278, -11.96], [-11.33, 2.341, -11.939], [-3.797, 2.236, -11.941], [-6.274, 2.232, -11.94], [-5.042, 0.106, -11.903], [-12.589, 0.028, -11.894], [-10.077, 0.03, -11.893], [-1.267, 2.085, -11.874], [-8.81, 2.082, -11.875], [-7.569, 4.348, -10.556], [-2.507, 4.349, -10.554], [-11.331, 2.2, -10.555], [-3.774, 2.187, -10.546], [-6.295, 2.186, -10.545], [-5.036, 0.025, -10.529], [-1.26, 2.158, -10.505], [-12.582, 0.007, -10.509], [-10.082, 0.009, -10.508], [-8.812, 2.157, -10.505], [-3.767, 0.733, -10.028], [-6.306, 0.731, -10.029], [-5.035, 2.914, -10.018], [-2.517, 2.904, -10.012], [-7.553, 2.901, -10.012], [-10.075, 2.905, -10.0], [-11.333, 0.739, -10.007], [-12.587, 2.905, -10.0], [-1.259, 0.718, -9.992], [-8.816, 0.716, -9.99], [-6.299, 0.728, -8.481], [-3.77, 0.726, -8.481], [-5.035, 2.906, -8.476], [-2.519, 2.909, -8.472], [-7.551, 2.905, -8.472], [-10.072, 2.908, -8.464], [-11.327, 0.735, -8.467], [-12.59, 2.91, -8.464], [-1.26, 0.723, -8.462], [-8.81, 0.72, -8.462], [-5.033, 1.451, -7.966], [-6.294, 3.635, -7.962], [-3.777, 3.634, -7.959], [-2.519, 1.455, -7.956], [-11.331, 3.638, -7.951], [-7.552, 1.451, -7.952], [0.001, 1.454, -7.951], [-10.068, 1.455, -7.949], [-1.261, 3.634, -7.949], [-8.81, 3.63, -7.951], [-5.033, 1.452, -6.422], [-6.292, 3.631, -6.422], [-3.776, 3.636, -6.418], [-2.518, 1.455, -6.419], [-11.327, 3.632, -6.413], [-12.59, 1.452, -6.415], [-10.068, 1.446, -6.413], [-7.551, 1.45, -6.415], [-8.805, 3.627, -6.417], [-1.261, 3.634, -6.413], [-5.037, 4.36, -5.907], [-3.776, 2.181, -5.907], [-6.293, 2.177, -5.907], [-2.518, 0.003, -5.903], [-7.549, 4.356, -5.904], [-10.064, 4.353, -5.901], [-8.811, 2.176, -5.904], [-12.587, -0.001, -5.902], [-11.327, 2.175, -5.903], [-1.26, 2.18, -5.903], [-5.036, -0.002, -4.364], [-2.521, -0.001, -4.362], [-7.55, -0.003, -4.364], [-3.776, 2.179, -4.367], [-10.066, 4.356, -4.362], [-8.807, 2.178, -4.365], [-6.29, 2.178, -4.366], [-12.587, 4.356, -4.362], [-1.259, 2.177, -4.364], [-11.33, 2.176, -4.363], [-3.779, 0.728, -3.85], [-5.033, 2.904, -3.852], [-1.258, 0.723, -3.851], [-2.518, 2.905, -3.852], [-11.326, 0.722, -3.85], [0.0, 2.903, -3.848], [-8.809, 0.725, -3.85], [-10.068, 2.902, -3.849], [-6.294, 0.725, -3.85], [-7.549, 2.905, -3.851], [-3.777, 0.727, -2.313], [-5.036, 2.907, -2.313], [-1.259, 0.727, -2.313], [-2.518, 2.907, -2.313], [-11.33, 0.727, -2.313], [0.0, 2.907, -2.313], [-8.812, 0.727, -2.313], [-10.071, 2.907, -2.313], [-6.294, 0.727, -2.313], [-7.553, 2.907, -2.313], [-2.518, 1.454, -1.799], [-3.777, 3.634, -1.799], [0.0, 1.454, -1.799], [-1.259, 3.634, -1.799], [-10.071, 1.454, -1.799], [-11.33, 3.634, -1.799], [-7.553, 1.454, -1.799], [-8.812, 3.634, -1.799], [-5.036, 1.454, -1.799], [-6.294, 3.634, -1.799], [-2.518, 1.454, -0.257], [-3.777, 3.634, -0.257], [0.0, 1.454, -0.257], [-1.259, 3.634, -0.257], [-10.071, 1.454, -0.257], [-11.33, 3.634, -0.257], [-7.553, 1.454, -0.257], [-8.812, 3.634, -0.257], [-5.036, 1.454, -0.257], [-6.294, 3.634, -0.257], [-1.259, 2.18, 0.257], [-2.518, 4.361, 0.257], [-11.33, 2.18, 0.257], [0.0, 4.361, 0.257], [-8.812, 2.18, 0.257], [-10.071, 4.361, 0.257], [-6.294, 2.18, 0.257], [-7.553, 4.361, 0.257], [-3.777, 2.18, 0.257], [-5.036, 4.361, 0.257], [-1.259, 2.18, 1.799], [-2.518, 4.361, 1.799], [-11.33, 2.18, 1.799], [0.0, 4.361, 1.799], [-8.812, 2.18, 1.799], [-10.071, 4.361, 1.799], [-6.294, 2.18, 1.799], [-7.553, 4.361, 1.799], [-3.777, 2.18, 1.799], [-5.036, 4.361, 1.799], [0.0, 2.907, 2.313], [-1.259, 0.727, 2.313], [-10.071, 2.907, 2.313], [-11.33, 0.727, 2.313], [-7.553, 2.907, 2.313], [-8.812, 0.727, 2.313], [-5.036, 2.907, 2.313], [-6.294, 0.727, 2.313], [-2.518, 2.907, 2.313], [-3.777, 0.727, 2.313], [-0.001, 2.91, 3.852], [-1.26, 0.731, 3.853], [-10.071, 2.913, 3.849], [-11.33, 0.733, 3.85], [-7.55, 2.911, 3.85], [-8.812, 0.728, 3.85], [-5.034, 2.913, 3.851], [-6.293, 0.726, 3.849], [-2.519, 2.908, 3.852], [-3.777, 0.727, 3.85], [-11.331, 3.64, 4.36], [-12.59, 1.457, 4.367], [-7.551, 1.456, 4.359], [-10.07, 1.459, 4.362], [-2.521, 1.455, 4.365], [-8.811, 3.635, 4.361], [-6.292, 3.637, 4.364], [-3.775, 3.637, 4.365], [-5.035, 1.457, 4.357], [-1.261, 3.635, 4.364], [-11.329, 3.636, 5.9], [-12.589, 1.455, 5.909], [-7.554, 1.453, 5.9], [-10.07, 1.458, 5.9], [-8.812, 3.637, 5.899], [-6.297, 3.633, 5.9], [-5.037, 1.455, 5.898], [-3.779, 3.636, 5.904], [-2.517, 1.455, 5.906], [-1.259, 3.633, 5.908], [-10.07, 0.006, 6.41], [-7.553, -0.001, 6.413], [-6.294, 2.181, 6.412], [-11.329, 2.182, 6.418], [-5.04, 0.002, 6.412], [-8.812, 2.183, 6.414], [-1.26, 2.18, 6.423], [-12.589, -0.001, 6.417], [-2.518, 4.361, 6.418], [-3.777, 2.181, 6.413], [-10.072, 0.002, 7.947], [-6.297, 2.181, 7.947], [-7.553, 4.362, 7.949], [-11.332, 2.179, 7.956], [-5.038, 4.363, 7.947], [-8.812, 2.181, 7.95], [-0.002, 4.356, 7.958], [-3.778, 2.181, 7.951], [-2.52, 4.356, 7.958], [-1.261, 2.175, 7.967], [-10.075, 2.912, 8.459], [-11.334, 0.721, 8.47], [-5.037, 2.914, 8.455], [-6.296, 0.729, 8.461], [-3.776, 0.727, 8.466], [-8.81, 0.726, 8.464], [-12.585, 2.903, 8.48], [-1.261, 0.72, 8.476], [-7.554, 2.903, 8.464], [-2.525, 2.903, 8.48], [-10.07, 2.915, 9.988], [-5.041, 2.917, 9.986], [-11.328, 0.728, 10.012], [-6.303, 0.724, 9.996], [-8.806, 0.73, 10.002], [-3.777, 0.728, 10.008], [-1.26, 0.722, 10.017], [-7.557, 2.895, 10.004], [-12.58, 2.906, 10.027], [-2.528, 2.9, 10.029], [-5.038, 1.475, 10.494], [-10.072, 1.475, 10.502], [-6.306, 3.623, 10.508], [-8.805, 3.626, 10.507], [-2.523, 1.446, 10.544], [-1.26, 3.61, 10.528], [-11.316, 3.64, 10.555], [-12.586, 1.45, 10.539], [-3.793, 3.644, 10.549], [-7.552, 1.436, 10.556], [-5.028, 1.541, 11.867], [-10.067, 1.547, 11.873], [-6.293, 3.597, 11.892], [-8.805, 3.607, 11.892], [-1.262, 3.527, 11.902], [-2.506, 1.396, 11.942], [-7.552, 1.297, 11.941], [-0.024, 1.4, 11.936], [-11.274, 3.721, 11.962], [-3.837, 3.712, 11.957], [-5.259, 0.228, 13.118], [-9.851, 0.23, 13.119], [-1.262, 0.503, 13.155], [-7.556, 2.652, 13.422], [-3.268, 2.516, 13.617], [-11.85, 2.52, 13.615], [-7.562, 0.339, 15.685], [-5.472, 2.483, 15.721], [-9.648, 2.484, 15.724], [-3.351, 0.326, 15.803], [-11.772, 0.327, 15.805], [-1.264, 2.524, 15.855], [-5.484, 0.31, 18.089], [-1.264, 0.315, 18.163], [-9.632, 0.31, 18.091], [-7.558, 2.496, 18.174], [-3.39, 2.495, 18.214], [-11.727, 2.496, 18.217], [-7.56, 0.309, 20.537], [-3.388, 0.309, 20.536], [-11.734, 0.309, 20.536], [-5.483, 2.486, 20.54], [-1.267, 2.487, 20.539], [-9.638, 2.487, 20.54], [-5.484, 0.305, 22.972], [-1.263, 0.3, 22.898], [-9.632, 0.305, 22.971], [-7.558, 2.485, 22.92], [-3.39, 2.485, 22.876], [-11.726, 2.485, 22.875]]}, "structure_relaxed_in_r2scan": {"lattice_angstrom": [[0.0, 4.361, 0.0], [-12.589, 0.0, 0.0], [3.779, 1.35, 41.208]], "species": ["In", "In", "In", "In", "In", "In", "In", "In", "In", "Sc", "Sc", "Sc", "O", "O", "O", "O", "O", "O", "O", "O", "O", "O", "C", "C", "C", "C", "C", "C", "C", "C", "C", "C", "C", "C", "C", "C", "C", "C", "C", "C", "C", "C", "C", "C", "C", "C", "C", "C", "C", "C", "C", "C", "C", "C", "C", "C", "C", "C", "C", "C", "C", "C", "C", "C", "C", "C", "C", "C", "C", "C", "C", "C", "C", "C", "C", "C", "C", "C", "C", "C", "C", "C", "C", "C", "C", "C", "C", "C", "C", "C", "C", "C", "C", "C", "C", "C", "C", "C", "C", "C", "C", "C", "C", "C", "C", "C", "C", "C", "C", "C", "C", "C", "C", "C", "C", "C", "C", "C", "C", "C", "C", "C", "C", "C", "C", "C", "C", "C", "C", "C", "C", "C", "C", "C", "C", "C", "C", "C", "C", "C", "C", "C", "C", "C", "C", "C", "C", "C", "C", "C", "C", "C", "C", "C", "C", "C", "C", "C", "C", "C", "C", "C", "C", "C", "C", "C", "C", "C", "C", "C", "C", "C", "C", "C", "C", "C", "C", "C", "C", "C", "C", "C", "C", "C", "C", "C", "C", "C", "C", "C", "C", "C", "C", "C", "C", "C", "C", "C", "C", "C", "C", "C", "C", "C", "C", "C", "C", "C", "C", "C", "C", "C", "C", "C", "C", "C", "C", "C", "C", "C", "C", "C", "C", "C", "C", "C", "C", "C", "C", "C", "C", "C", "C", "C", "C", "C", "C", "C", "C", "C", "C", "C", "O", "O", "O", "O", "O", "O", "O", "O", "O", "O", "Sc", "Sc", "Sc", "In", "In", "In", "In", "In", "In", "In", "In", "In", "Sc", "Sc", "Sc", "In", "In", "In", "In", "In", "In", "In", "In", "In", "Sc", "Sc", "Sc", "In", "In", "In"], "cartesian_positions_angstrom": [[-2.939, 3.307, -15.827], [-5.049, 1.096, -15.782], [-7.154, 3.309, -15.833], [-9.257, 1.145, -15.761], [-0.829, 1.144, -15.741], [-11.336, 3.297, -15.729], [-2.948, 1.141, -13.555], [-7.174, 1.149, -13.562], [-11.302, 0.998, -13.48], [-5.052, 3.121, -13.15], [-0.942, 3.397, -13.107], [-9.132, 3.39, -13.106], [-7.62, 4.246, -11.966], [-2.449, 4.251, -11.97], [-11.327, 2.336, -11.966], [-3.803, 2.234, -11.946], [-6.281, 2.224, -11.945], [-5.042, 0.108, -11.915], [-12.559, 0.054, -11.887], [-10.092, 0.048, -11.88], [-1.277, 2.077, -11.885], [-8.8, 2.075, -11.879], [-7.569, 4.347, -10.555], [-2.501, 4.351, -10.56], [-11.328, 2.2, -10.567], [-3.778, 2.183, -10.548], [-6.303, 2.181, -10.548], [-5.036, 0.026, -10.537], [-1.266, 2.164, -10.512], [-12.577, 0.019, -10.505], [-10.084, 0.016, -10.5], [-8.807, 2.159, -10.505], [-3.767, 0.728, -10.042], [-6.304, 0.729, -10.037], [-5.041, 2.912, -10.03], [-2.521, 2.906, -10.023], [-7.556, 2.905, -10.015], [-10.074, 2.909, -10.014], [-11.331, 0.743, -10.004], [-12.584, 2.908, -10.021], [-1.258, 0.726, -9.999], [-8.815, 0.721, -9.994], [-6.301, 0.726, -8.486], [-3.769, 0.729, -8.491], [-5.037, 2.907, -8.486], [-2.524, 2.905, -8.482], [-7.552, 2.906, -8.476], [-10.071, 2.91, -8.473], [-11.329, 0.742, -8.468], [-12.587, 2.912, -8.479], [-1.258, 0.723, -8.466], [-8.811, 0.722, -8.463], [-5.034, 1.451, -7.975], [-6.296, 3.634, -7.965], [-3.778, 3.636, -7.972], [-2.518, 1.453, -7.962], [-11.329, 3.641, -7.96], [-7.552, 1.453, -7.959], [0.001, 1.46, -7.957], [-10.07, 1.46, -7.953], [-1.263, 3.63, -7.96], [-8.81, 3.632, -7.954], [-5.035, 1.455, -6.429], [-6.29, 3.634, -6.423], [-3.779, 3.632, -6.429], [-2.518, 1.452, -6.424], [-11.327, 3.636, -6.418], [-12.591, 1.452, -6.42], [-10.068, 1.454, -6.417], [-7.552, 1.455, -6.421], [-8.806, 3.634, -6.417], [-1.261, 3.632, -6.421], [-5.033, 4.363, -5.911], [-3.776, 2.179, -5.909], [-6.292, 2.18, -5.909], [-2.521, -0.001, -5.909], [-7.547, 4.363, -5.905], [-10.066, 4.362, -5.903], [-8.811, 2.181, -5.903], [-12.589, -0.002, -5.904], [-11.33, 2.178, -5.904], [-1.26, 2.179, -5.905], [-5.035, 0.001, -4.368], [-2.519, 0.0, -4.368], [-7.548, -0.002, -4.364], [-3.777, 2.179, -4.366], [-10.071, 4.358, -4.364], [-8.812, 2.176, -4.363], [-6.291, 2.181, -4.368], [-12.588, 4.354, -4.364], [-1.261, 2.177, -4.366], [-11.331, 2.177, -4.363], [-3.777, 0.725, -3.851], [-5.034, 2.908, -3.852], [-1.258, 0.723, -3.852], [-2.518, 2.908, -3.852], [-11.331, 0.723, -3.851], [-0.002, 2.902, -3.85], [-8.81, 0.722, -3.851], [-10.071, 2.905, -3.85], [-6.291, 0.728, -3.852], [-7.552, 2.905, -3.853], [-3.777, 0.727, -2.313], [-5.036, 2.907, -2.313], [-1.259, 0.727, -2.313], [-2.518, 2.907, -2.313], [-11.33, 0.727, -2.313], [0.0, 2.907, -2.313], [-8.812, 0.727, -2.313], [-10.071, 2.907, -2.313], [-6.294, 0.727, -2.313], [-7.553, 2.907, -2.313], [-2.518, 1.454, -1.799], [-3.777, 3.634, -1.799], [0.0, 1.454, -1.799], [-1.259, 3.634, -1.799], [-10.071, 1.454, -1.799], [-11.33, 3.634, -1.799], [-7.553, 1.454, -1.799], [-8.812, 3.634, -1.799], [-5.036, 1.454, -1.799], [-6.294, 3.634, -1.799], [-2.518, 1.454, -0.257], [-3.777, 3.634, -0.257], [0.0, 1.454, -0.257], [-1.259, 3.634, -0.257], [-10.071, 1.454, -0.257], [-11.33, 3.634, -0.257], [-7.553, 1.454, -0.257], [-8.812, 3.634, -0.257], [-5.036, 1.454, -0.257], [-6.294, 3.634, -0.257], [-1.259, 2.18, 0.257], [-2.518, 4.361, 0.257], [-11.33, 2.18, 0.257], [0.0, 4.361, 0.257], [-8.812, 2.18, 0.257], [-10.071, 4.361, 0.257], [-6.294, 2.18, 0.257], [-7.553, 4.361, 0.257], [-3.777, 2.18, 0.257], [-5.036, 4.361, 0.257], [-1.259, 2.18, 1.799], [-2.518, 4.361, 1.799], [-11.33, 2.18, 1.799], [0.0, 4.361, 1.799], [-8.812, 2.18, 1.799], [-10.071, 4.361, 1.799], [-6.294, 2.18, 1.799], [-7.553, 4.361, 1.799], [-3.777, 2.18, 1.799], [-5.036, 4.361, 1.799], [0.0, 2.907, 2.313], [-1.259, 0.727, 2.313], [-10.071, 2.907, 2.313], [-11.33, 0.727, 2.313], [-7.553, 2.907, 2.313], [-8.812, 0.727, 2.313], [-5.036, 2.907, 2.313], [-6.294, 0.727, 2.313], [-2.518, 2.907, 2.313], [-3.777, 0.727, 2.313], [-0.001, 2.91, 3.852], [-1.256, 0.735, 3.852], [-10.07, 2.91, 3.85], [-11.328, 0.733, 3.853], [-7.551, 2.909, 3.849], [-8.81, 0.729, 3.851], [-5.034, 2.907, 3.85], [-6.295, 0.726, 3.848], [-2.516, 2.91, 3.853], [-3.779, 0.73, 3.85], [-11.33, 3.637, 4.363], [-12.587, 1.458, 4.369], [-7.55, 1.456, 4.364], [-10.068, 1.458, 4.367], [-2.519, 1.455, 4.362], [-8.81, 3.635, 4.362], [-6.292, 3.634, 4.361], [-3.776, 3.638, 4.362], [-5.038, 1.454, 4.363], [-1.258, 3.641, 4.365], [-11.334, 3.638, 5.904], [-12.593, 1.455, 5.911], [-7.551, 1.455, 5.902], [-10.072, 1.453, 5.906], [-8.812, 3.635, 5.9], [-6.294, 3.634, 5.898], [-5.035, 1.456, 5.902], [-3.776, 3.634, 5.903], [-2.516, 1.456, 5.903], [-1.264, 3.636, 5.908], [-10.072, -0.001, 6.418], [-7.552, -0.001, 6.416], [-6.293, 2.182, 6.416], [-11.332, 2.184, 6.418], [-5.036, 0.002, 6.415], [-8.813, 2.181, 6.414], [-1.262, 2.184, 6.427], [-12.594, 0.001, 6.423], [-2.52, 4.364, 6.424], [-3.774, 2.181, 6.42], [-10.072, -0.002, 7.954], [-6.3, 2.181, 7.95], [-7.556, 4.356, 7.954], [-11.333, 2.175, 7.958], [-5.036, 4.361, 7.952], [-8.811, 2.173, 7.95], [-0.001, 4.356, 7.966], [-3.778, 2.183, 7.957], [-2.525, 4.357, 7.964], [-1.26, 2.179, 7.972], [-10.074, 2.906, 8.459], [-11.332, 0.722, 8.476], [-5.038, 2.909, 8.466], [-6.299, 0.728, 8.463], [-3.777, 0.731, 8.473], [-8.812, 0.723, 8.47], [-12.583, 2.902, 8.486], [-1.263, 0.724, 8.479], [-7.558, 2.895, 8.467], [-2.524, 2.903, 8.482], [-10.072, 2.91, 9.991], [-5.038, 2.909, 9.997], [-11.329, 0.736, 10.017], [-6.3, 0.724, 10.004], [-8.812, 0.721, 10.011], [-3.775, 0.729, 10.011], [-1.258, 0.725, 10.023], [-7.556, 2.89, 10.003], [-12.581, 2.906, 10.036], [-2.524, 2.91, 10.032], [-5.03, 1.467, 10.502], [-10.075, 1.474, 10.507], [-6.308, 3.617, 10.494], [-8.803, 3.613, 10.498], [-2.522, 1.457, 10.537], [-1.258, 3.613, 10.534], [-11.314, 3.652, 10.549], [-12.586, 1.454, 10.543], [-3.792, 3.648, 10.554], [-7.555, 1.429, 10.561], [-5.028, 1.561, 11.875], [-10.093, 1.559, 11.881], [-6.326, 3.58, 11.874], [-8.788, 3.577, 11.878], [-1.266, 3.527, 11.91], [-2.49, 1.416, 11.934], [-7.561, 1.292, 11.963], [-0.023, 1.41, 11.94], [-11.26, 3.749, 11.96], [-3.838, 3.755, 11.964], [-5.374, 0.242, 13.097], [-9.737, 0.241, 13.102], [-1.267, 0.514, 13.142], [-7.549, 2.631, 13.48], [-3.422, 2.466, 13.54], [-11.705, 2.471, 13.539], [-7.56, 0.329, 15.71], [-5.482, 2.478, 15.744], [-9.635, 2.478, 15.735], [-3.372, 0.312, 15.798], [-11.749, 0.314, 15.796], [-1.267, 2.528, 15.738], [-5.47, 0.307, 18.098], [-1.264, 0.308, 18.114], [-9.651, 0.307, 18.097], [-7.561, 2.493, 18.204], [-3.373, 2.487, 18.246], [-11.745, 2.487, 18.242], [-7.561, 0.308, 20.582], [-3.367, 0.308, 20.572], [-11.751, 0.308, 20.574], [-5.477, 2.489, 20.575], [-1.264, 2.488, 20.574], [-9.644, 2.488, 20.578], [-5.471, 0.308, 23.062], [-1.265, 0.307, 23.042], [-9.649, 0.308, 23.069], [-7.561, 2.483, 22.972], [-3.376, 2.488, 22.9], [-11.742, 2.488, 22.908]]}}], "notes_on_the_results": {"notes": ["the search could add or remove atoms at the chemical potentials given, as if from a reservoir, and the interface energy includes what that gained; had the two crystals been their only source, with pure elements left over, the same cells would give −4.63 J/m², or less if those elements reacted in turn"]}, "run_times": ["structure search with the learned potential PET-MAD, 5 runs (178 to 282 atoms): 1,408 to 2,449 s each on 16 vCPUs (AMD EPYC).", "r²SCAN relaxation in our DFT code (282 atoms): 542 s on 16 vCPUs (AMD EPYC).", "r²SCAN single point in our DFT code (282 atoms): 639 s on 16 vCPUs (AMD EPYC)."]}